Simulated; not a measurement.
{"material": "amorphous Al₇₇Ti₁₄Hf₉ oxide", "nominal_atomic_percent": {"Al": 29.45, "Hf": 3.44, "O": 61.76, "Ti": 5.35}, "how_its_cells_were_made": "The learned potential PET-MAD-S 1.6 cooled 6 melts of about 102 atoms (starting temperature 3100 to 3700 K) at 69 to 82 K/ps, with its pressure corrected to DFT's, to 45% of their starting temperature, and then to 300 K in a few ps. VASP, in r²SCAN+rVV10 without spin, then relaxed each glass's atoms and volume at 0 K. Springs kept the hot anions from pairing. So fast a quench leaves more disorder than a real glass has, and the composition may really crystallise or unmix.", "cell": "Number 6 of 6. One cell's values scatter about the glass's.", "atoms_in_the_cell": {"Al": 30, "Hf": 3, "O": 63, "Ti": 6}, "structure": {"method": "A learned potential's quench, last relaxed in r²SCAN+rVV10 by our DFT code.", "cubic_cell_side_angstrom": 10.373, "positions_angstrom": {"Al": [[1.23, 6.15, 2.14], [2.4, 3.28, 1.67], [5.71, 1.05, 1.46], [10.09, 0.68, 5.09], [2.87, 7.8, 7.14], [3.26, 1.77, 9.72], [5.22, 3.81, 0.07], [10.13, 3.69, 3.36], [2.4, 7.95, 10.36], [9.44, 7.98, 4.01], [6.7, 6.62, 0.05], [3.79, 3.69, 7.57], [7.41, 0.22, 6.67], [7.97, 1.5, 3.74], [9.25, 9.73, 8.56], [0.54, 1.21, 0.23], [3.9, 5.87, 1.73], [2.12, 9.88, 4.91], [7.85, 9.51, 1.45], [6.9, 4.74, 7.97], [0.74, 9.39, 2.41], [8.06, 2.46, 1.05], [6.55, 7.42, 2.74], [2.57, 2.81, 4.81], [5.12, 9.22, 9.92], [9.68, 7.84, 0.11], [9.11, 6.99, 7.57], [3.08, 0.56, 2.28], [9.01, 2.36, 8.59], [0.73, 4.21, 8.05]], "Hf": [[5.76, 3.35, 5.44], [4.13, 6.13, 4.87], [0.64, 5.74, 5.38]], "O": [[6.1, 5.1, 9.67], [5.26, 4.52, 7.2], [1.16, 0.58, 1.7], [7.76, 1.01, 2.05], [4.27, 3.07, 9.15], [1.49, 1.24, 5.41], [6.1, 9.5, 5.9], [8.88, 9.47, 10.33], [6.63, 2.54, 3.91], [1.84, 2.45, 0.13], [10.11, 10.31, 6.81], [3.8, 2.38, 6.27], [6.33, 2.62, 0.75], [8.17, 3.84, 8.96], [9.69, 2.02, 3.81], [9.34, 9.02, 2.51], [6.29, 10.08, 0.5], [7.53, 4.03, 6.33], [0.58, 0.22, 9.14], [8.42, 6.38, 9.69], [7.48, 7.72, 1.23], [7.85, 7.04, 3.88], [7.36, 6.41, 7.22], [4.0, 1.26, 0.81], [3.92, 4.15, 1.25], [6.1, 5.37, 4.69], [5.57, 6.35, 1.59], [8.29, 0.5, 5.15], [6.8, 9.27, 3.06], [2.49, 6.41, 0.86], [2.56, 7.5, 8.74], [2.34, 6.73, 5.8], [3.04, 0.96, 8.21], [0.42, 4.53, 9.72], [10.06, 6.35, 1.14], [2.28, 4.41, 7.39], [1.14, 3.9, 4.74], [3.89, 10.36, 5.17], [10.02, 8.05, 8.64], [3.91, 4.12, 4.72], [3.68, 9.02, 0.45], [2.47, 9.5, 3.19], [2.2, 9.37, 6.64], [7.85, 8.94, 7.51], [0.35, 9.51, 4.39], [6.08, 1.52, 6.64], [4.84, 0.46, 2.89], [5.9, 7.74, 9.29], [10.13, 5.46, 7.23], [8.23, 0.9, 8.12], [8.85, 3.85, 1.77], [9.25, 4.84, 4.4], [1.06, 4.31, 2.2], [4.6, 7.41, 6.61], [3.0, 6.06, 3.22], [2.72, 2.21, 3.07], [0.21, 2.52, 7.78], [9.35, 1.97, 10.33], [9.42, 7.22, 5.74], [0.49, 6.89, 3.6], [0.92, 8.46, 0.85], [5.03, 7.7, 3.82], [5.09, 9.74, 8.19]], "Ti": [[4.49, 0.57, 6.81], [9.35, 4.95, 0.19], [1.24, 0.65, 7.47], [6.12, 8.14, 7.45], [5.35, 9.48, 4.13], [7.85, 5.67, 5.26]]}}, "density": {"method": "The volume that VASP's r²SCAN+rVV10 gave after the learned potential's quench.", "known_error": "It was 4% from the measured density (root mean square) in 45 oxide glasses and dense films.", "g_per_cm3": 3.93}, "thermal_conductivity": {"method": "Calculated by the harmonic theory of Allen and Feldman, in r²SCAN+rVV10 without spin, by our plane-wave PAW DFT code. That relaxed the cell's atoms again at its volume, to 0.003 eV/Å, and found its force constants by perturbation theory, at 500 eV and Γ. They were interpolated to 4×4×4 wavevectors, with the long-ranged forces of the Born charges. A mode's diffusivity sums its couplings to the others by the heat flux, and we gave that sum's delta function a Gaussian's standard deviation of 1.4 meV, which is four spacings of the lower half of the modes. The modes have Bose–Einstein statistics, and the structure is frozen at every temperature. Anharmonicity, the long free paths of sound waves, any electrons' heat and a film's interfaces are left out.", "known_error": "It usually reads low, and it failed its check on films. For about 55 bulk oxide glasses at room temperature, it gave a median 0.8 of the measured value, and 0.65 to 1.1 for eight in ten. About a quarter of those were measured as diffusivities, which we multiplied by our own heat capacities. For 19 oxide and nitride films the median was 0.8 too, but that range was 0.5 to 1.6, and it predicted the changes between one laboratory's films no better than assuming none. In–Zn and In–Ga–Zn oxides read 0.45 to 0.75, and no oxide of Hf or Zr could be checked. Other temperatures are nearly unchecked, and the cold values can be much lower still, as Si₃N₄'s was at 100 K.", "at_300_k_w_per_m_k": 1.31, "along_x_y_and_z_at_300_k_w_per_m_k": [1.4, 1.2, 1.34], "by_temperature_w_per_m_k": {"100 K": 0.506, "150 K": 0.799, "200 K": 1.03, "250 K": 1.19, "300 K": 1.31, "400 K": 1.47, "500 K": 1.56, "600 K": 1.62}}, "dielectric_response": {"method": "Perturbation theory in r²SCAN+rVV10 by our DFT code, on a shifted 2×2×2 mesh, with the ions' part from the harmonic modes at Γ. One soft mode can dominate that part in a cell.", "known_error": "These weren't themselves checked against measurements. In 356 oxide cells both constants were a median 2% above those of a method in VASP, whose static constant erred by about 25% against measured oxides. That one was 1.6 to 1.8 times too high for five of nine films with much La or Zr, and only 0.4 to 0.6 of the four highest measured constants, those of Nb₂O₅, SrTa₂O₆, LaLuO₃ and a bismuth borate.", "electronic_dielectric_constant": 3.39, "static_dielectric_constant": 12.7, "mean_born_charges_e": {"Al": 2.91, "Hf": 4.63, "O": -2.02, "Ti": 4.33}}, "run_times": ["r²SCAN+rVV10 relaxation, perturbation theory with a field and Allen–Feldman sums in our DFT code (102 atoms): 420 s on 16 vCPUs (AMD EPYC)."]}